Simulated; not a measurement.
{"material": "amorphous SiO₂/largely crystalline HfO₂ with an oxide layer of 75% B and 25% Ga", "family": "dipole layers between amorphous silica and largely crystalline hafnia", "design": {"dopant": "B", "codopant": "Ga", "share": 25}, "added_cations_1e14_per_cm2": {"B": 5.44, "Ga": 1.81}, "method": "Learned potentials made this structure. NEP89 quenched the two films, and PET-MAD relaxed them, and then, with every mass set to 25 u, melted the middle of the stack at 5000 K, held it at 3200 K for 4.5 ps, cooled it to 1400 K in 9 ps and then to 100 K, and relaxed it. r²SCAN at 500 eV (PAW, Γ point, dipole correction) then relaxed it for up to 12 steps, towards 0.12 eV/Å. Atoms tagged 0 stayed where the potentials put them, and those tagged 2 moved as one body. The undoped stacks' and crystalline oxides' values were calculated beforehand in the DFT code, with the same PAW files. A threshold shift is the vacuum step of a blank, which is the same stack with a layer of HfO₂, less this stack's.", "check_against_measurements": "This method missed its check: for six elements, differences between mean shifts were 0.32 V off, where 0.25 was allowed and predicting no change gives 0.44. That supports a large change's direction, and not its size. The other quantities are unchecked. No measured shift was compared for B. No measured shift was compared for Ga.", "limits": "There is no silicon channel, gate metal or fixed charge, and the layer was put at the interface by hand. The potentials have no explicit long-range electrostatics. PET-MAD's energies favour large dipoles more than r²SCAN's do, so it probably exaggerates differences between layers. The slab's free faces can set its gap. The melt's height is fixed by an assumed volume for each oxide, which the added thickness mostly repeats.", "note": "This is one small glass. Its step scatters from glass to glass by 0.6 to 1.2 V, depending on the layer, so only the mean of many is a prediction. A state's shares are as the DFT code divides it among the atoms, and another division would give other shares.", "zero_of_the_shifts": "The blank only adds HfO₂ to HfO₂, which should shift nothing, yet its vacuum step lies 0.26 ± 0.05 V from that of the stack with no layer, for an unknown cause. So the zero of these shifts is unsure by about that much, and those from the blank were mostly more negative than the measured ones.", "threshold_shift_of_all_cells_V": {"mean": 0.026, "standard_error": 0.08, "cells": 128, "mean_from_the_stack_with_no_layer": 0.29}, "r2SCAN": {"vacuum_step_hafnia_less_silica_eV": -1.771, "slab_gap_eV": 3.955, "highest_filled_state_shares": {"O": 0.95, "Si": 0.0, "Hf": 0.03, "B": 0.02, "Ga": 0.0}, "lowest_empty_state_shares": {"O": 0.46, "Si": 0.0, "Hf": 0.54, "B": 0.0, "Ga": 0.0}, "threshold_shift_V": 0.975, "largest_force_left_eV_per_angstrom": 0.057, "dopants": {"B": {"effective_coordination_number": 3.12, "oxygen_bond_angstrom": 1.393, "share_of_its_oxygens_on_Si": 0.11, "share_of_its_oxygens_on_Hf": 0.83}, "Ga": {"effective_coordination_number": 4.45, "oxygen_bond_angstrom": 1.887, "share_of_its_oxygens_on_Si": 0.0, "share_of_its_oxygens_on_Hf": 0.88}}, "Si_O_Si_bridges": 45, "oxygens_on_one_Si": 6, "O_O_bonds": 0}, "structure_from_the_learned_potentials": {"cell_angstrom": [10.5, 10.5, 28.0], "elements": "O Si O O Si O O O Si O O O Si Si O O Si O O Si Si Si O O O O O O O Si Si O O Si O Si Si O Si O O O O O O O Si O O Si O Si O Si O Si O O O Si O O O Si O O Si Si O O O O O O Hf O O Hf O Hf O Hf O O Hf O O O O O O Hf O O Hf Hf O O Hf O Hf O O O O O O Hf Hf Hf O Hf O Hf Hf O Hf O O O O Hf O O O Hf Hf O O Hf O O O Hf O O Hf O O O Hf O O O O O B O O Ga O O O O B B B O O O Ga B O B", "tags": "11101001111001111000000001101101110011010000100011111010011010010000101122212222121121212211212111112211211111222112112211221221122212111222122111111111111111111111", "positions_angstrom": [[10.358, 7.915, 11.815], [9.566, 9.324, 11.668], [5.96, 6.146, 8.918], [5.727, 4.44, 7.098], [4.829, 8.856, 11.074], [9.86, 3.636, 5.698], [4.069, 10.345, 7.436], [7.648, 7.688, 10.273], [0.51, 1.472, 11.742], [6.85, 3.778, 9.409], [5.646, 7.859, 12.071], [3.89, 1.062, 5.094], [5.192, 7.603, 5.882], [6.111, 0.877, 11.895], [0.808, 5.656, 10.296], [3.202, 5.804, 8.942], [1.669, 6.348, 9.054], [2.062, 2.992, 5.446], [9.553, 6.292, 5.856], [6.739, 4.906, 8.255], [4.602, 10.347, 5.891], [10.162, 10.208, 6.324], [0.714, 2.523, 7.634], [4.682, 3.587, 5.01], [3.867, 2.398, 7.352], [8.121, 9.12, 12.379], [2.092, 1.361, 12.06], [0.279, 1.008, 5.526], [8.692, 2.008, 8.841], [8.444, 8.605, 9.162], [3.622, 2.554, 5.733], [1.711, 7.781, 9.894], [4.65, 1.616, 11.83], [7.269, 7.802, 11.875], [6.201, 0.14, 6.059], [4.479, 6.776, 8.726], [1.068, 7.03, 11.232], [0.433, 1.63, 10.132], [4.22, 1.172, 8.378], [3.275, 1.017, 9.669], [7.399, 4.626, 5.122], [4.439, 8.884, 5.184], [8.222, 4.952, 7.569], [5.248, 6.187, 5.087], [5.819, 1.458, 8.822], [1.017, 6.368, 7.563], [5.783, 4.693, 5.505], [9.318, 7.638, 8.191], [7.763, 6.618, 12.853], [8.048, 6.797, 14.459], [3.517, 9.677, 11.613], [3.371, 0.792, 11.287], [10.333, 0.092, 12.268], [8.778, 4.847, 6.022], [5.93, 10.056, 10.925], [7.301, 9.563, 6.561], [8.658, 9.953, 5.783], [10.379, 2.693, 12.558], [1.986, 6.697, 12.513], [10.303, 7.266, 6.947], [7.223, 1.741, 11.079], [10.142, 0.188, 7.878], [4.367, 7.405, 7.252], [7.176, 2.185, 9.482], [7.586, 9.566, 8.164], [0.325, 8.695, 6.293], [10.347, 1.604, 8.645], [0.586, 2.57, 6.018], [7.757, 5.336, 15.098], [6.732, 8.081, 6.159], [9.349, 9.582, 10.084], [4.458, 8.04, 9.749], [8.79, 9.375, 20.976], [5.29, 6.652, 21.175], [1.791, 8.126, 22.561], [1.719, 4.671, 17.245], [3.532, 1.731, 22.985], [0.037, 0.29, 21.455], [5.284, 4.123, 20.978], [0.037, 5.539, 21.462], [10.438, 5.314, 19.233], [5.292, 8.126, 22.565], [5.764, 2.812, 15.465], [3.512, 2.501, 18.881], [7.038, 0.288, 21.462], [4.766, 4.273, 17.091], [7.036, 1.728, 22.99], [7.074, 3.148, 18.124], [0.04, 9.422, 22.928], [1.788, 6.652, 21.173], [3.476, 10.441, 19.189], [8.828, 3.819, 18.93], [1.787, 1.402, 21.169], [0.352, 0.283, 19.315], [8.784, 2.875, 22.566], [10.421, 8.572, 16.078], [1.634, 9.814, 17.174], [7.653, 5.567, 19.299], [5.336, 9.336, 18.678], [9.347, 4.324, 17.044], [1.785, 2.874, 22.562], [7.044, 9.422, 22.938], [3.178, 5.528, 15.272], [7.65, 1.227, 16.188], [3.54, 6.982, 22.985], [5.809, 9.291, 16.547], [3.289, 5.291, 19.257], [5.538, 2.208, 18.96], [2.91, 0.921, 17.31], [3.724, 6.056, 17.428], [0.037, 1.727, 22.986], [3.538, 5.539, 21.46], [8.789, 6.652, 21.174], [5.851, 0.616, 15.439], [1.882, 3.631, 18.993], [8.787, 1.405, 21.173], [2.25, 7.067, 14.419], [5.02, 1.065, 17.355], [3.542, 9.424, 22.936], [0.042, 6.98, 22.989], [5.372, 6.955, 16.703], [8.64, 7.357, 19.086], [5.296, 9.373, 20.98], [5.288, 1.401, 21.176], [9.274, 7.127, 17.186], [8.791, 8.126, 22.563], [7.037, 5.538, 21.463], [3.402, 2.7, 15.913], [3.571, 7.948, 18.442], [3.537, 0.288, 21.459], [7.028, 4.17, 22.939], [1.794, 9.373, 20.975], [9.308, 1.564, 17.842], [5.284, 2.876, 22.564], [6.937, 8.283, 18.946], [1.282, 7.002, 16.367], [1.762, 8.976, 18.963], [8.779, 4.125, 20.981], [7.042, 6.978, 22.99], [1.785, 4.123, 20.979], [7.84, 3.557, 15.872], [0.03, 4.17, 22.936], [3.533, 4.173, 22.936], [9.209, 10.005, 16.617], [0.8, 3.862, 14.398], [3.52, 0.08, 15.394], [2.936, 9.429, 14.92], [6.962, 7.848, 15.104], [3.733, 8.342, 14.616], [2.137, 3.988, 15.538], [6.52, 0.474, 19.328], [0.115, 7.999, 19.136], [1.56, 9.104, 14.723], [6.285, 0.585, 13.499], [8.738, 0.73, 16.911], [4.668, 3.323, 16.149], [0.106, 1.485, 18.593], [1.246, 1.953, 17.69], [0.018, 2.699, 19.457], [9.525, 7.508, 14.632], [0.096, 5.764, 17.334], [6.032, 7.956, 16.093], [9.107, 2.913, 14.543], [10.26, 3.145, 13.858]]}, "structure_after_r2SCAN": {"cell_angstrom": [10.5, 10.5, 28.0], "elements": "O Si O O Si O O O Si O O O Si Si O O Si O O Si Si Si O O O O O O O Si Si O O Si O Si Si O Si O O O O O O O Si O O Si O Si O Si O Si O O O Si O O O Si O O Si Si O O O O O O Hf O O Hf O Hf O Hf O O Hf O O O O O O Hf O O Hf Hf O O Hf O Hf O O O O O O Hf Hf Hf O Hf O Hf Hf O Hf O O O O Hf O O O Hf Hf O O Hf O O O Hf O O Hf O O O Hf O O O O O B O O Ga O O O O B B B O O O Ga B O B", "tags": "11101001111001111000000001101101110011010000100011111010011010010000101122212222121121212211212111112211211111222112112211221221122212111222122111111111111111111111", "positions_angstrom": [[10.534, 8.048, 11.809], [9.616, 9.372, 11.655], [5.961, 6.144, 8.916], [5.727, 4.44, 7.098], [4.934, 8.813, 11.062], [9.86, 3.636, 5.698], [4.069, 10.345, 7.436], [7.701, 7.662, 10.226], [0.592, 1.484, 11.698], [6.851, 3.776, 9.401], [5.759, 7.807, 12.043], [3.89, 1.062, 5.094], [5.192, 7.603, 5.882], [6.204, 0.837, 11.797], [0.82, 5.742, 10.286], [3.212, 5.794, 8.938], [1.691, 6.371, 9.028], [2.062, 2.992, 5.446], [9.553, 6.292, 5.856], [6.739, 4.906, 8.255], [4.602, 10.347, 5.891], [10.162, 10.208, 6.324], [0.714, 2.523, 7.634], [4.682, 3.587, 5.01], [3.867, 2.398, 7.352], [8.2, 9.047, 12.367], [2.149, 1.244, 12.056], [0.279, 1.008, 5.526], [8.71, 2.029, 8.796], [8.468, 8.622, 9.148], [3.622, 2.554, 5.733], [1.771, 7.837, 9.804], [4.734, 1.557, 11.811], [7.377, 7.73, 11.827], [6.201, 0.14, 6.059], [4.479, 6.776, 8.726], [1.17, 7.118, 11.174], [0.49, 1.607, 10.098], [4.22, 1.172, 8.378], [3.311, 0.977, 9.685], [7.399, 4.626, 5.122], [4.439, 8.884, 5.184], [8.222, 4.952, 7.569], [5.248, 6.187, 5.087], [5.827, 1.464, 8.795], [1.017, 6.368, 7.563], [5.783, 4.693, 5.505], [9.318, 7.638, 8.191], [7.952, 6.512, 12.71], [8.326, 6.686, 14.298], [3.64, 9.628, 11.647], [3.45, 0.727, 11.291], [10.278, 0.198, 12.266], [8.778, 4.847, 6.022], [6.016, 10.012, 10.841], [7.301, 9.563, 6.561], [8.658, 9.953, 5.783], [10.627, 2.822, 12.431], [2.185, 6.723, 12.358], [10.303, 7.266, 6.947], [7.291, 1.729, 11.005], [10.142, 0.188, 7.878], [4.367, 7.405, 7.252], [7.192, 2.19, 9.427], [7.586, 9.566, 8.164], [0.325, 8.695, 6.293], [10.347, 1.604, 8.645], [0.586, 2.57, 6.018], [8.05, 5.23, 14.948], [6.732, 8.081, 6.159], [9.358, 9.606, 10.077], [4.486, 8.023, 9.755], [9.159, 9.193, 20.746], [5.66, 6.47, 20.945], [2.161, 7.944, 22.331], [2.082, 4.556, 17.041], [3.902, 1.549, 22.755], [0.406, 0.108, 21.225], [5.653, 3.941, 20.748], [0.407, 5.357, 21.232], [10.816, 5.129, 19.02], [5.662, 7.944, 22.335], [6.086, 2.683, 15.252], [3.837, 2.334, 18.698], [7.408, 0.106, 21.232], [5.111, 4.114, 16.896], [7.406, 1.546, 22.76], [7.417, 2.99, 17.945], [0.41, 9.24, 22.698], [2.158, 6.47, 20.943], [3.84, 10.271, 18.966], [9.197, 3.616, 18.714], [2.156, 1.22, 20.939], [0.714, 0.123, 19.087], [9.154, 2.693, 22.336], [10.734, 8.443, 15.889], [1.992, 9.656, 16.964], [8.021, 5.393, 19.083], [5.679, 9.114, 18.507], [9.682, 4.181, 16.856], [2.154, 2.692, 22.332], [7.413, 9.24, 22.708], [3.546, 5.416, 15.084], [7.982, 1.08, 16.005], [3.909, 6.8, 22.755], [6.111, 9.163, 16.395], [3.657, 5.116, 19.05], [5.866, 2.056, 18.762], [3.241, 0.783, 17.106], [4.085, 5.89, 17.234], [0.406, 1.545, 22.756], [3.908, 5.357, 21.23], [9.159, 6.47, 20.944], [6.172, 0.486, 15.288], [2.224, 3.482, 18.767], [9.157, 1.223, 20.943], [2.577, 6.946, 14.253], [5.333, 1.007, 17.126], [3.912, 9.242, 22.706], [0.411, 6.798, 22.759], [5.732, 6.822, 16.566], [8.992, 7.183, 18.872], [5.665, 9.191, 20.75], [5.658, 1.219, 20.946], [9.594, 6.959, 16.975], [9.161, 7.944, 22.333], [7.407, 5.356, 21.233], [3.716, 2.589, 15.686], [3.92, 7.766, 18.268], [3.907, 0.106, 21.229], [7.397, 3.988, 22.709], [2.164, 9.191, 20.745], [9.645, 1.442, 17.66], [5.654, 2.694, 22.334], [7.298, 8.106, 18.779], [1.596, 6.865, 16.149], [2.13, 8.803, 18.736], [9.148, 3.943, 20.751], [7.411, 6.796, 22.76], [2.154, 3.941, 20.749], [8.116, 3.454, 15.721], [0.399, 3.988, 22.706], [3.903, 3.991, 22.706], [9.547, 9.876, 16.457], [1.03, 3.952, 14.309], [3.83, -0.03, 15.196], [3.25, 9.306, 14.75], [7.255, 7.752, 14.931], [4.056, 8.215, 14.493], [2.478, 3.893, 15.324], [6.846, 0.303, 19.081], [0.483, 7.827, 18.872], [1.876, 8.982, 14.538], [6.496, 0.5, 13.355], [9.065, 0.604, 16.732], [4.991, 3.181, 15.935], [0.465, 1.335, 18.386], [1.574, 1.816, 17.455], [0.393, 2.525, 19.274], [9.804, 7.389, 14.45], [0.435, 5.616, 17.123], [6.346, 7.838, 15.935], [9.415, 2.82, 14.435], [10.526, 3.191, 13.75]]}, "run_times": ["melt and quench of 2 cells with the learned potential PET-MAD, 64 runs (164 atoms): 2,203 to 5,410 s each on 4 vCPUs (AMD EPYC, Intel Xeon).", "r²SCAN relaxation, 128 runs (164 atoms): 99 to 746 s each on 16 vCPUs (AMD EPYC, Intel Xeon).", "HSE06 single point, 4 runs (164 atoms): 382 to 985 s each on 16 vCPUs (AMD EPYC, Intel Xeon)."]}